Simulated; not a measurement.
{"formula": "Rb2PaI4Br2", "space_group": "C2/m", "property": "altermagnetism and spin splitting", "method": {"name": "r²SCAN+rVV10", "program": "dft", "known_error": "Its classing of a given order agreed with a second analysis for all 137 antiferromagnets in our tests, so it is as sure as the calculated order and structure."}, "notes": ["These values belong to the calculated collinear order, which may well not be the real one, and another order would have others.", "In the calculated order, spins are opposed in half of the Pa–Pa pairs at 7.96 Å and in half at 8.01 Å. The real crystal's pattern can be another.", "The values leave out spin–orbit coupling.", "The remaining notes are on the crystal's structure and ground state.", "Few compounds of Pa have been made, so a missing competing phase is likelier than usual.", "A partly filled 5f shell has several states in r²SCAN, and a calculation can end in one that is up to 0.1 eV per atom above the lowest, with another gap and another ranking of the magnetic orders.", "The moments on protactinium are the spins alone, without the orbital moment, which opposes the spin and is usually as large or larger. The real moments on protactinium, and their order, may be quite different, or they may vanish.", "r²SCAN puts the filled 5f levels of protactinium too high and the empty ones too low, so the real gap may be much wider than r²SCAN's, as it was by 1.5 to 2 eV in our tests of three dioxides.", "With spin–orbit coupling a gap in r²SCAN+rVV10 is usually too narrow, so it needn't be nearer the real one than the gap without.", "r²SCAN+rVV10 can choose the wrong magnetic order, or give one to a crystal that really has none."], "caution": "The crystal's structure or ground state is in some doubt; see the notes after the results.", "structure": {"cell": {"a": 13.688, "b": 8.317, "c": 8.442, "beta": 128.54}, "sites": [["Rb", "4i", 0.2486, 0, 0.7736], ["Pa", "2a", 0, 0, 0], ["I", "8j", 0.0384, 0.2556, 0.2909], ["Br", "4i", 0.2533, 0, 0.1886]], "relaxed_in": "r²SCAN+rVV10", "starting_structure": "a calculated one from the Alexandria database"}, "values": {"is_altermagnet": false, "largest_spin_moment_within_a_sphere_μB": 0.98}, "ground_state": {"method": "r²SCAN+rVV10", "program": "dft", "energy_above_hull_meV_per_atom": 6, "magnetic_order": "antiferromagnetic", "kind_of_order_is_decided_in_this_method": false}, "notes_on_the_results": {"notes": ["It isn't an altermagnet, since a translation takes one spin's atoms to the other's, which makes the two spins' bands the same at every k-point. None of the orders that were searched is one.", "The remaining notes are on the crystal's structure and ground state.", "The magnetic order is undecided, since the lowest states are too close to rank with confidence. The spins lie 8.0 Å or more apart and hardly couple, so they would be paramagnetic at all but the lowest temperatures.", "The gap depends on the order: in r²SCAN+rVV10 and on the same k-points, another state, with a net moment of 1.0 μB per formula unit, has a gap that is 0.07 eV narrower."]}}